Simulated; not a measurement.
{"formula": "La3GdZr4O14", "space_group": "R-3m", "property": "electric field gradients and quadrupole couplings", "method": {"name": "r²SCAN", "program": "dft", "known_error": "In our tests on 74 crystals, none a known magnet or with a U, 83 quadrupole couplings lay typically 10% from the measured ones, but small ones can be far off, and in four salts with nearly degenerate d orbitals Fe's Mössbauer splittings were mostly 1.6 to 3 times too large."}, "notes": ["The gradients are for atoms at rest. Vzz is the tensor's principal value of largest size. A coupling is the size of eQVzz/h, for the isotope's tabulated quadrupole moment Q (Stone, IAEA, INDC(NDS)-0833, 2021). A site's number counts its element's sites in the structure's order.", "Spin–orbit coupling is left out, which can move the gradients at and beside Gd. In our tests it moved some heavy elements' by next to nothing, and Bi's in Bi₂Se₃ by over half.", "The gradient at Gd is less sure than the known error says: in our tests on three metals, Gd's was 0.4 to 1.6 times the measured one.", "The gradients are those of the magnetic state, whose order, uneven filling of the orbitals or slight distortion can give a site a gradient or an asymmetry that the structure's symmetry forbids. Where it makes a site's atoms differ, the largest is given. An NQR line leaves out the hyperfine field of that order, which would split it.", "The remaining notes are on the crystal's structure and ground state.", "The gap in r²SCAN is typically 20 to 30% too narrow, by our tests.", "r²SCAN can choose the wrong magnetic order, or give one to a crystal that really has none."], "caution": "Some of these results are doubtful; see the notes after them.", "structure": {"cell": {"a": 7.605, "c": 18.629}, "sites": [["La", "9d", 0.5, 0, 0.5], ["Gd", "3a", 0, 0, 0], ["Zr", "3b", 0, 0, 0.5], ["Zr", "9e", 0.5, 0, 0], ["O", "6c", 0, 0, 0.1206], ["O", "18h", 0.1386, 0.8614, 0.4443], ["O", "18h", 0.1397, 0.8603, 0.6935]], "relaxed_in": "r²SCAN", "starting_structure": "a guess, made by putting other elements into another crystal's structure, and relaxing or resizing it with learned potentials"}, "values": {"sites": {"La": {"Vzz_1e21_V_per_m2": -13.8, "asymmetry": 0.11, "Vzz_axis": "towards a neighbouring O", "isotope": "139La", "quadrupole_coupling_size_MHz": 69.0, "highest_NQR_line_MHz": 14.8}, "Gd": {"Vzz_1e21_V_per_m2": -28.3, "asymmetry": 0.0, "isotope": "155Gd", "quadrupole_coupling_size_MHz": 869, "highest_NQR_line_MHz": 435}, "Zr1": {"Vzz_1e21_V_per_m2": 12.2, "asymmetry": 0.0, "isotope": "91Zr", "quadrupole_coupling_size_MHz": 52.1, "highest_NQR_line_MHz": 15.6}, "Zr2": {"Vzz_1e21_V_per_m2": 12.4, "asymmetry": 0.12, "isotope": "91Zr", "quadrupole_coupling_size_MHz": 52.6, "highest_NQR_line_MHz": 15.7}, "O1": {"Vzz_1e21_V_per_m2": 0.36, "asymmetry": 0.0, "isotope": "17O", "quadrupole_coupling_size_MHz": 0.226, "highest_NQR_line_MHz": 0.068}, "O2": {"Vzz_1e21_V_per_m2": 2.12, "asymmetry": 0.77, "isotope": "17O", "quadrupole_coupling_size_MHz": 1.31, "highest_NQR_line_MHz": 0.36}, "O3": {"Vzz_1e21_V_per_m2": -2.24, "asymmetry": 0.94, "isotope": "17O", "quadrupole_coupling_size_MHz": 1.39, "highest_NQR_line_MHz": 0.371}}}, "ground_state": {"method": "r²SCAN", "program": "dft", "energy_above_hull_meV_per_atom": 6, "magnetic_order": "ferromagnetic", "kind_of_order_is_decided_in_this_method": false}, "notes_on_the_results": {"notes": ["Among the atoms of La, Vzz lies along 3 different directions.", "Where the asymmetry is near 1, Vzz's sign and axis say little.", "The remaining notes are on the crystal's structure and ground state.", "The magnetic order is undecided, since the lowest states are too close to rank with confidence. The spins lie 7.6 Å or more apart and hardly couple, so they would be paramagnetic at all but the lowest temperatures.", "The gap depends on the order: in r²SCAN and on the same k-points, another state, with opposed spins and no net moment, has a gap that is 0.05 eV wider."]}, "run_times": {"this_property": ["r²SCAN single point with electric field gradients (22 atoms, 128 k-points, spin-polarised): 28 s on 16 vCPUs (Intel Xeon)."]}}